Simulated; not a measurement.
{"formula": "MnSnS4", "space_group": "P2/m", "property": "electronic permittivity and Born charges", "method": {"name": "HSE06 perturbation theory, with the ions held, on the structure from r²SCAN+rVV10, in its magnetic order", "program": "dft", "known_error": "In our tests of HSE06 on 15 magnetic insulators, beside four in which it gave no value or didn't finish, the electronic permittivity was typically 6% from the measured one, and no crystal's mean error was much over 10%, except in two compounds of Eu, whose values were 20 and 51% too high, but no tested crystal was made of layers or chains."}, "notes": ["The indices and the reflectance, at normal incidence, hold well below the gap and above the vibrations, and the polarisability is by Clausius and Mossotti's relation. A single permittivity is a mean over directions, and the single index and the reflectance follow from the mean electronic permittivity. The principal indices are listed lowest first, and the birefringence is their spread.", "Tensors have x along a and y in the plane of a and b, and a Born tensor is that of the atom at its site's listed position, with a row for each direction of the field. An element's sites are numbered in the structure's order.", "The structure's stability wasn't tested in HSE06.", "The values leave out spin–orbit coupling.", "The remaining notes are on the crystal's structure and ground state.", "Without a U, the gap in r²SCAN+rVV10 of a compound with moments on an open d shell can be several times too narrow.", "r²SCAN+rVV10 can choose the wrong magnetic order, or give one to a crystal that really has none."], "caution": "Some of these results are doubtful; see the notes after them.", "structure": {"cell": {"a": 6.114, "b": 3.531, "c": 6.177, "beta": 108.67}, "sites": [["Mn", "1a", 0, 0, 0], ["Sn", "1e", 0.5, 0.5, 0], ["S", "2m", 0.2351, 0, 0.759], ["S", "2n", 0.2188, 0.5, 0.2292]], "relaxed_in": "r²SCAN+rVV10", "starting_structure": "a calculated one from the Alexandria database"}, "values": {"electronic_permittivity": 9.64, "refractive_index": 3.11, "principal_refractive_indices": [2.308, 3.206, 3.651], "birefringence": 1.342, "reflectance_below_the_gap": 0.263, "electronic_polarisability_Å3_per_formula_unit": 22.4, "electronic_permittivity_tensor": [[10.3, 0, -0.11], [0, 13.3, 0], [-0.11, 0, 5.33]], "born_charges_e": [{"site": "Mn", "mean": 2.47, "tensor": [[2.16, 0, -0.57], [0, 4.82, 0], [-0.23, 0, 0.43]]}, {"site": "Sn", "mean": 4.14, "tensor": [[6.8, 0, 0.99], [0, 4.61, 0], [0.31, 0, 1.0]]}, {"site": "S1", "mean": -1.67, "tensor": [[-2.88, 0, 0.09], [0, -1.7, 0], [0.18, 0, -0.41]]}, {"site": "S2", "mean": -1.64, "tensor": [[-1.59, 0, -0.3], [0, -3.01, 0], [-0.23, 0, -0.3]]}]}, "ground_state": {"method": "r²SCAN+rVV10", "program": "dft", "energy_above_hull_meV_per_atom": 50, "magnetic_order": "antiferromagnetic"}, "notes_on_the_results": {"notes": ["Light that passes straight through the layers has indices of 3.205 and 3.651, which differ by 0.445.", "Where the gap without exact exchange is narrow or closed, as it is here, HSE06's electronic permittivity can be far off."]}, "run_times": {"this_property": ["HSE06 single point (12 atoms, 30 k-points, spin-polarised): 19 s on 16 vCPUs (AMD EPYC).", "HSE06 DFPT permittivity and Born charges with their ground state (12 atoms, 30 k-points, further k-points of its own for the field's response, spin-polarised): 3.9 min on 32 vCPUs (AMD EPYC).", "Together these used 2.1 vCPU-hours."]}}